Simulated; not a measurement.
{"formula": "KGaPH", "space_group": "P3m1", "property": "spin–orbit splittings at the band edges", "method": {"name": "r²SCAN with spin–orbit coupling", "program": "dft", "known_error": "In our tests on 11 semiconductors with no atom heavier than tellurium, r²SCAN's split-off energies were typically 5% under the measured ones (in Carrier and Wei, arXiv:cond-mat/0403409), while its gaps are usually too narrow, and its spin splittings have had only one test against measurement (Sakano et al., arXiv:1205.3005)."}, "notes": ["The bands, and so the gap, were made self-consistent with spin–orbit coupling, with no atom moved.", "The remaining notes are on the crystal's structure and ground state.", "The gap in r²SCAN is typically 20 to 30% too narrow, by our tests."], "values": {"r²SCAN_gap_without_the_coupling_eV": 2.33, "r²SCAN_gap_with_the_coupling_eV": 2.3, "valence_top_at": "A", "conduction_bottom_at": "A", "valence_spin_splitting_meV": 0, "valence_spin_splitting_coefficient_α_eV_Å": "under 0.05", "conduction_spin_splitting_meV": 0, "conduction_spin_splitting_coefficient_α_eV_Å": "under 0.05"}, "structure": {"cell": {"a": 3.924, "c": 5.964}, "sites": [["K", "1a", 0, 0, 0], ["Ga", "1b", "1/3", "2/3", 0.4728], ["P", "1c", "2/3", "1/3", 0.6003], ["H", "1b", "1/3", "2/3", 0.1992]], "relaxed_in": "r²SCAN", "starting_structure": "a calculated one, made by putting other elements into a structure from the Materials Project or the Crystallography Open Database and relaxing it with the learned potential PET-OMat"}, "ground_state": {"method": "r²SCAN", "program": "dft", "energy_above_hull_meV_per_atom": 0, "magnetic_order": "none"}, "notes_on_the_results": {"notes": ["Without the coupling, the valence edge at A has three levels within 18 meV. With it, the second pair of levels there lies 29 meV lower than the first, and the third 79 meV lower. The closest fit to one threefold level has a split-off energy of 63 meV. That doesn't count as a value, since the fit misses one of the levels by 9.2 meV.", "Without the coupling, the conduction edge isn't a threefold level that lies clear of the other bands, so it gets no split-off energy.", "Spins at the valence edge: the band's two branches lie within 1 meV of each other. Near A they have no splitting that is linear in k, or one with a coefficient under 0.05 eV Å.", "Spins at the conduction edge: the band's two branches lie within 1 meV of each other. Near A they have no splitting that is linear in k, or one with a coefficient under 0.05 eV Å. The fit gives about 0.023, which is too small to be resolved here."]}, "run_times": {"this_property": ["r²SCAN+SOC single point with band energies (4 atoms, 144 k-points, with a search for the band edges over many further k-points): 14 s on 4 vCPUs (AMD EPYC)."]}}